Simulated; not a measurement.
{"formula": "Mg2Pd3Ag", "space_group": "P4/mmm", "property": "electric field gradients and quadrupole couplings", "method": {"name": "r²SCAN", "program": "our DFT code", "known_error": "In our tests on 74 crystals, 83 quadrupole couplings of various elements lay typically 10% from the measured ones, and within 25% four times in five, though small ones can be far off."}, "notes": ["The gradients are for atoms at rest. Vzz is the tensor's principal value of largest size. A coupling is the size of eQVzz/h, for the isotope's tabulated quadrupole moment Q (Stone, IAEA, INDC(NDS)-0833, 2021). A site's number counts its element's sites in the structure's order."], "caution": "Some of these results are doubtful; see the notes after them.", "structure": {"cell": {"a": 3.066, "c": 10.038}, "sites": [["Mg", "2g", 0, 0, 0.1665], ["Pd", "1c", 0.5, 0.5, 0], ["Pd", "2h", 0.5, 0.5, 0.3218], ["Ag", "1b", 0, 0, 0.5]], "relaxed_in": "r²SCAN", "starting_structure": "a calculated one from the Alexandria database"}, "values": {"sites": {"Mg": {"Vzz_1e21_V_per_m2": -0.1, "asymmetry": 0.0, "Vzz_axis": "along c", "isotope": "25Mg", "quadrupole_coupling_size_MHz": 0.467, "highest_NQR_line_MHz": 0.14}, "Pd1": {"Vzz_1e21_V_per_m2": 1.13, "asymmetry": 0.0, "isotope": "105Pd", "quadrupole_coupling_size_MHz": 18.0, "highest_NQR_line_MHz": 5.4}, "Pd2": {"Vzz_1e21_V_per_m2": 2.5, "asymmetry": 0.0, "isotope": "105Pd", "quadrupole_coupling_size_MHz": 39.8, "highest_NQR_line_MHz": 12.0}, "Ag": {"Vzz_1e21_V_per_m2": -1.16, "asymmetry": 0.0}}}, "ground_state": {"method": "r²SCAN", "program": "our DFT code", "energy_above_hull_meV_per_atom": 16, "magnetic_order": "none"}, "notes_on_the_results": {"notes": ["At Mg, a coarser mesh of k-points changes the gradient by 7%.", "The gradient at Pd1 and Pd2 is what is left of large parts that cancel. In our repeats of gradients over 0.3 × 10²¹ V/m² that passed our other checks, our DFT code's and VASP's sizes differed by over a quarter at 3 of 36 sites of Pd and 12 of 55 of Pt.", "At Pd1, Pd2 and Ag, a coarser mesh of k-points may change the gradient by up to a quarter, or by 0.04 × 10²¹ V/m² where it is small.", "The remaining notes are on the crystal's structure and ground state.", "Another structure of this formula, one from Alexandria in space group Cmmm, lies 15 meV per atom below the crystal."]}, "run_times": {"this_property": ["Our DFT code, r²SCAN single point with electric field gradients (6 atoms, 4,332 k-points): 20 s on 16 vCPUs (Intel Xeon).", "Our DFT code, r²SCAN single point with electric field gradients (6 atoms, 1,936 k-points): 40 s on 4 vCPUs (Intel Xeon).", "Together these used 8.0 vCPU-minutes."]}}